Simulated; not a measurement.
{"formula": "Na4PbGe2S6", "space_group": "C2", "property": "lattice thermal conductivity", "of": {"temperature_K": 300}, "method": {"name": "the phonons' Boltzmann equation with three-phonon, four-phonon and isotope scattering, and wave-like tunnelling between branches, on forces from r²SCAN", "program": "The DFT code, phono3py 4.13 and FourPhonon 1.3, with our own scripts for the force constants", "known_error": "In our test of r²SCAN near 300 K on 7 crystals with such strongly damped phonons, it was typically a factor of 1.4 from the measured value, and mostly too low."}, "notes": ["The crystal is taken as perfectly ordered, and any mixing of its elements on one kind of site, as in a solid solution, would usually lower the conductivity, and greatly if their masses differ widely.", "The conductivity is a mean over directions, for the perfect lattice as it is at 0 K, whether or not that survives to this temperature.", "The force constants were fitted to the forces in 142 randomly displaced supercells, with Born charges found by perturbation theory with r²SCAN.", "The strongest bonds set the cubic forces' share, which says little of a loosely held atom.", "The carriers' medians are weighted by the heat that each mode carries, and that of the free path needn't be the product of the other two. These medians follow whichever modes still carry the heat, so more scattering can raise them.", "Branches are counted from the lowest at each wavevector.", "The phonons' mesh has 630 wavevectors, and a listed mode's share of the heat is that of all its equivalent wavevectors together. The modes nearest Γ also stand for the longer waves that the mesh misses, so their shares, and those of the lowest frequencies, depend on the mesh.", "Tunnelling between branches is in the conductivity, and is left out of the shares of the heat and of the medians.", "Wavevectors q are in the reciprocal axes of the conventional cell.", "The vibrations are calculated without spin–orbit coupling, which can shift them with such heavy atoms.", "The remaining notes are on the crystal's structure and ground state.", "The gap in r²SCAN is typically 20 to 30% too narrow, by our tests.", "With spin–orbit coupling a gap in r²SCAN is usually too narrow, so it needn't be nearer the real one than the gap without."], "caution": "Some of these results are doubtful; see the notes after them.", "structure": {"cell": {"a": 6.838, "b": 11.801, "c": 7.715, "beta": 107.12}, "sites": [["Na", "2a", 0, 0, 0], ["Na", "2a", 0, 0.3213, 0], ["Na", "2a", 0, 0.6449, 0], ["Na", "2b", 0, 0.4883, 0.5], ["Pb", "2b", 0, 0.1572, 0.5], ["Ge", "4c", 0.0524, 0.8223, 0.6629], ["S", "4c", 0.2265, 0.8229, 0.2455], ["S", "4c", 0.2403, 0.9774, 0.7535], ["S", "4c", 0.2375, 0.6659, 0.7523]], "relaxed_in": "r²SCAN", "starting_structure": "a calculated one from the Materials Project"}, "values": {"conductivity_W_per_m_K": 0.92, "conductivity_by_axis_W_per_m_K": {"a": 0.9, "b": 0.81, "c": 1.1}, "isotopically_pure_conductivity_W_per_m_K": 0.93, "conductivity_in_100_nm_grains_W_per_m_K": 0.78, "conductivity_by_axis_within_one_100_nm_grain_W_per_m_K": {"a": 0.76, "b": 0.69, "c": 0.89}, "frequency_below_which_heat_is_carried_in_100_nm_grains_cm-1": {"50%": 37, "90%": 184}, "percent_of_heat_by_the_lowest_three_branches_in_100_nm_grains": 70, "lattice_thermal_diffusivity_mm2_per_s": 0.55, "isochoric_heat_capacity_MJ_per_m3_K": 1.68, "heat_carriers": {"median_free_path_nm": 15, "median_speed_km_per_s": 2.0, "median_lifetime_ps": 6.8, "percent_of_heat_capacity_that_carries_half_the_heat": 0.53}, "frequency_below_which_heat_is_carried_cm-1": {"50%": 33, "90%": 156}, "percent_of_heat_by_frequency_cm-1": {"0 to 25": 33, "25 to 50": 41, "50 to 75": 5, "75 to 100": 6, "100 to 125": 3, "125 to 150": 2, "150 to 175": 2, "175 to 200": 2, "200 to 225": 1, "225 to 250": 1, "over 250": 4}, "percent_of_heat_by_branch": {"1": 32, "2": 22, "3": 22, "4": 2, "5": 2, "6": 3, "7 to 39": 18}, "modes_that_carry_the_most_heat": [{"branch": 3, "at": "q = (1/9, 0, 0)", "equivalent_wavevectors": 2, "frequency_cm-1": 23, "speed_km_per_s": 3.8, "lifetime_ps": 24, "percent_of_heat": 3.9}, {"branch": 2, "at": "q = (1/9, 0, −1/7)", "equivalent_wavevectors": 2, "frequency_cm-1": 17, "speed_km_per_s": 2.2, "lifetime_ps": 61, "percent_of_heat": 3.9}, {"branch": 3, "at": "q = (0, 0, 1/7)", "equivalent_wavevectors": 2, "frequency_cm-1": 26, "speed_km_per_s": 3.8, "lifetime_ps": 17, "percent_of_heat": 3.2}, {"branch": 3, "at": "q = (0, 1/5, 0)", "equivalent_wavevectors": 2, "frequency_cm-1": 23, "speed_km_per_s": 3.9, "lifetime_ps": 18, "percent_of_heat": 3.1}, {"branch": 1, "at": "q = (0, 1/5, 0)", "equivalent_wavevectors": 2, "frequency_cm-1": 11, "speed_km_per_s": 1.9, "lifetime_ps": 59, "percent_of_heat": 2.6}, {"branch": 1, "at": "q = (1/9, 1/5, 0)", "equivalent_wavevectors": 4, "frequency_cm-1": 16, "speed_km_per_s": 2.1, "lifetime_ps": 30, "percent_of_heat": 2.5}, {"branch": 1, "at": "q = (1/9, 0, −1/7)", "equivalent_wavevectors": 2, "frequency_cm-1": 14, "speed_km_per_s": 2.0, "lifetime_ps": 45, "percent_of_heat": 2.3}, {"branch": 1, "at": "q = (0, 1/5, 1/7)", "equivalent_wavevectors": 4, "frequency_cm-1": 19, "speed_km_per_s": 2.2, "lifetime_ps": 22, "percent_of_heat": 2.2}], "heat_capacity_weighted_anharmonic_linewidth_percent_of_frequency": 4.5, "that_linewidth_without_four_phonon_scattering_percent": 2.9, "cubic_forces_at_classical_thermal_displacements_percent_of_harmonic": 20, "four_phonon_percent_of_heat_carrying_phonons_scattering": 12, "tunnelling_percent_of_conductivity": 28}, "ground_state": {"method": "r²SCAN", "program": "dft", "energy_above_hull_meV_per_atom": 0, "magnetic_order": "none"}, "notes_on_the_results": {"notes": ["The conductivity would be 11% higher without four-phonon scattering, and unchanged in the relaxation-time approximation.", "Our own correction for the longest sound waves, which phono3py's mesh samples poorly, gives 11% of the conductivity.", "The grains' walls are taken to scatter every phonon. The conductivity in grains includes 0.26 W/(m K) of tunnelling, which was calculated again with the walls' scattering added to the modes' widths. The values by axis within one grain include tunnelling.", "Tunnelling isn't calculated again for the mean values without four-phonon scattering and with one isotope of each element, but is held at 0.26 W/(m K).", "By the fitted force constants, the lowest optical mode at Γ is 58 cm⁻¹, moving the atoms mostly along c, with 59% of its kinetic energy on Pb, 22% on Ge and 10% on S; and the lowest mode of the waves that double the cell, at q = (0, 0, 1/2), is 40 cm⁻¹, moving the atoms mostly along b, with 65% of its kinetic energy on Pb, 16% on S and 15% on Ge. Under 40 cm⁻¹ the fit can be off by tens of cm⁻¹, and can hide a weak instability. A mode can be low because its atoms are heavy, so these shares needn't show which atom is held most loosely.", "At 300 K its phonons are strongly damped. Heat then also shifts their frequencies, which is left out, and can change the value by a third or more.", "A separate calculation of its harmonic spectrum, by frozen waves, found no imaginary mode at its own wavevectors."]}, "run_times": {"this_property": ["Drawing of randomly displaced supercells: 1 s on 4 vCPUs (AMD EPYC).", "r²SCAN single point, 138 runs: from 6 s (39 atoms, 2×2×2 k-mesh) to 29 s (65 atoms, 12 k-points) on 16 vCPUs, summing to 30 min.", "r²SCAN single point, 8 runs (39 atoms, 6 k-points): 24 to 30 s each on 4 vCPUs (Intel Xeon), summing to 3.7 min.", "r²SCAN DFPT permittivity and Born charges with their ground state (13 atoms, 60 k-points, further k-points of its own for the field's response): 40 s on 16 vCPUs (Intel Xeon).", "phono3py and FourPhonon, phonon Boltzmann transport with three-phonon scattering and randomly sampled four-phonon processes, after a fit of force constants to given forces (13 atoms, 630 three-phonon q-points): 9.4 min on 16 vCPUs (Intel Xeon).", "Together these used 11 vCPU-hours."]}}